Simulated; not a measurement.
{"formula": "Zr4IrAl", "space_group": "I422", "property": "electric field gradients and quadrupole couplings", "method": {"name": "r²SCAN", "program": "dft", "known_error": "These runs use's own PAW data, which differ from the ground state's."}, "notes": ["The gradients are for atoms at rest. Vzz is the tensor's principal value of largest size. A coupling is the size of eQVzz/h, for the isotope's tabulated quadrupole moment Q (Stone, IAEA, INDC(NDS)-0833, 2021).", "Spin–orbit coupling is left out, which can move the gradients at and beside Ir. In our tests it moved some heavy elements' by next to nothing, and Bi's in Bi₂Se₃ by over half."], "caution": "Some of these results are doubtful; see the notes after them.", "structure": {"cell": {"a": 6.737, "c": 5.363}, "sites": [["Zr", "8j", 0.1598, 0.6598, 0.25], ["Ir", "2a", 0, 0, 0], ["Al", "2b", 0, 0, 0.5]], "relaxed_in": "r²SCAN", "starting_structure": "a calculated one from the Alexandria database"}, "values": {"sites": {"Zr": {"Vzz_1e21_V_per_m2": 8.23, "asymmetry": 0.84, "isotope": "91Zr", "quadrupole_coupling_size_MHz": 35.0, "highest_NQR_line_MHz": 9.51}, "Ir": {"Vzz_1e21_V_per_m2": -9.73, "asymmetry": 0.0, "Vzz_axis": "along c (towards a neighbouring Al)", "isotope": "191Ir", "quadrupole_coupling_size_MHz": 192, "highest_NQR_line_MHz": 96.0}, "Al": {"Vzz_1e21_V_per_m2": 0.95, "asymmetry": 0.0, "isotope": "27Al", "quadrupole_coupling_size_MHz": 3.37, "highest_NQR_line_MHz": 1.01}}}, "ground_state": {"method": "r²SCAN", "program": "dft", "energy_above_hull_meV_per_atom": 61, "magnetic_order": "none"}, "notes_on_the_results": {"notes": ["By Löwdin's projections in the DFT code, Ir's d orbitals hold 8.03 electrons, and dxy + dx²−y² − (dxz + dyz)/2 − dz² is +0.02, with z along the axis of Vzz. These counts move charge from anions to cations, so they compare only between sites with like neighbours, and to about 0.03 electron. A positive imbalance makes Vzz more positive, but uneven p orbitals, which aren't counted, often outweigh it.", "The gradient at Ir is less sure than the known error says.", "At Zr and Al, a coarser mesh of k-points may change the gradient by up to a quarter, or by 0.04 × 10²¹ V/m² where it is small.", "Where the asymmetry is near 1, Vzz's sign and axis say little."]}, "run_times": {"this_property": ["r²SCAN single point with electric field gradients (6 atoms, 15×15×15 k-mesh): 46 s on 4 vCPUs (Intel Xeon).", "r²SCAN single point with electric field gradients on a coarser k-mesh as a check (6 atoms, 1,536 k-points): 21 s on 4 vCPUs (Intel Xeon).", "r²SCAN single point (6 atoms, 9×9×9 k-mesh): 15 s on 4 vCPUs (AMD EPYC).", "Together these used 5.5 vCPU-minutes."]}}